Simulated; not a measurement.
{"formula": "MoPt6Zn", "space_group": "P4/mmm", "property": "Bader charges", "method": {"name": "r²SCAN, with Bader's analysis of the density", "program": "our DFT code", "known_error": "In our tests on over 100 crystals, our DFT code's and VASP's mean charges of an element differed by 0.01 e in the median, and by about 0.3 e at most, in perchlorates, where our DFT code's match a calculation with all the electrons."}, "notes": ["Sites are numbered by element in the order of the structure's list, and are given only where an element's atoms differ by 0.05 e or more.", "A Bader charge is not an oxidation state: in a salt it's usually smaller, and in an alloy it also counts how the atoms share the space.", "Our own script averages the atoms' charges, and gives any maximum of the density on a bond between two like atoms of a non-metal or metalloid to those atoms.", "Electrons between the atoms, as in an electride, count as an atom's unless the density has a maximum there.", "The values leave out spin–orbit coupling.", "The remaining notes are on the crystal's structure and ground state.", "r²SCAN can give a metal moments that are too large, or that the real one lacks, and can choose the wrong order."], "values": {"mean_charges_e": {"Mo": 1.31, "Pt": -0.34, "Zn": 0.76}, "charges_of_unlike_sites_e": {"Pt1": -0.37, "Pt2": -0.32, "Pt3": -0.35}, "mean_basin_volumes_Å3": {"Mo": 12.0, "Pt": 16.3, "Zn": 10.2}}, "structure": {"cell": {"a": 3.925, "c": 7.797}, "sites": [["Mo", "1a", 0, 0, 0], ["Pt", "1c", 0.5, 0.5, 0], ["Pt", "1d", 0.5, 0.5, 0.5], ["Pt", "4i", 0, 0.5, 0.2463], ["Zn", "1b", 0, 0, 0.5]], "relaxed_in": "r²SCAN", "starting_structure": "a calculated one, made by putting other elements into a structure from the Materials Project or the Crystallography Open Database and relaxing it with the learned potential PET-OMat"}, "ground_state": {"method": "r²SCAN", "program": "our DFT code", "energy_above_hull_meV_per_atom": 0, "magnetic_order": "antiferromagnetic"}, "run_times": {"this_property": ["Our DFT code, r²SCAN single point with Bader charges (16 atoms, 392 k-points, spin-polarised): 73 s on 16 vCPUs (AMD EPYC)."]}}